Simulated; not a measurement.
{"title": "Selective deposition: Ru(EtCp)₂ [bis(ethylcyclopentadienyl)ruthenium] on a layer of the inhibitor IMe [1,3-dimethylimidazol-2-ylidene] on amorphous SiO₂ with 4.1 OH per nm²", "layer": {"each_molecule_binds_by": "IMe + H* → C₅H₉N₂*", "molecules_in_the_full_cell": 1, "molecules_per_nm2": 0.7, "note": "The layer is taken as given here, whether or not it would form and last at a process's temperature."}, "notation": "A star marks what is bound to the surface, and an inhibitor's group is written as its formula in square brackets.", "series": [{"series": "Selective deposition: Ru(EtCp)₂ [bis(ethylcyclopentadienyl)ruthenium] on a layer of IMe [1,3-dimethylimidazol-2-ylidene] on each surface", "what_changes": "the surface"}, {"series": "Selective deposition: each precursor on a layer of IMe [1,3-dimethylimidazol-2-ylidene] on amorphous SiO₂ with 4.1 OH per nm²", "what_changes": "the precursor"}, {"series": "Selective deposition: Ru(EtCp)₂ [bis(ethylcyclopentadienyl)ruthenium] on a layer of each inhibitor on amorphous SiO₂ with 4.1 OH per nm²", "what_changes": "the inhibitor"}], "method": {"slab": "The slab was cut from a glass that the learned potential PET-MAD-S 1.6 quenched from the melt, and that r²SCAN+rVV10 relaxed to zero stress. Its lower part is held, and the cut bonds there are capped with H or OH. That potential chose which silanols to condense, and annealed the top, and r²SCAN+rVV10 then chose among several forms. Learned potentials proposed the layer's packing. For this record DFT relaxed all but the 34 held atoms of the slab's 116 (Si₂₉C₅H₂₀N₂O₆₀), in a periodic cell of 12.05 by 12.04 Å at 91° (1.45 nm²) that is 27.5 Å high.", "dft": "Plane-wave PAW DFT, with a cutoff of 540 eV (around which the plane waves fade out), the Γ point alone, Gaussian smearing of 0.01 eV and a dipole correction. Each gas is one molecule in a box, at the same cutoff. Structures were converged on r²SCAN+rVV10's own forces, to 0.05 eV/Å, or at worst 0.1, unless a doubt says otherwise, by our optimiser, in which a learned potential only chooses the next point. Each energy is then a single point with a search for lower electronic states, magnetic ones included. The values in HSE06-D3(BJ), optB88-vdW, rev-vdW-DF2 and ωB97M-V are such single points on r²SCAN+rVV10's structures, and not those methods' own minima or saddles.", "search": "The structures were proposed by the potential PET-MAD (PET-MAD-S 1.6, learned from r²SCAN without spin), with D3(BJ) added. For binding, the whole precursor was dropped on the layer from up to 32 starts, and the lowest were briefly annealed with the layer. A reaction's own start counts as bound too, unless the potential's way in to it has a hump that would hinder it. A lower start behind such a hump is noted, or listed as a reaction if it binds by over 1.8 eV. Each search's energies count from the lowest, in DFT, of a few forms of the layer alone, among them any lower one that it had itself made. These reactions were searched, unless a note says otherwise: up to three sorts with the face itself, at the roomiest places that the layer leaves, and the likeliest of a few sorts of attack on the inhibitor. For each, the precursor was lowered into the layer from up to 32 starts, held with its bonds half made, and annealed. The lowest structures were climbed to saddles, or scanned along those bonds. Where the top was low, the precursor was also drawn back out by stages, to look for a higher point on its way in. DFT then converged the best path's top and its products, but didn't follow the path between them. A saddle has a negative curvature in DFT along the reacting bonds, and may have soft unstable motions besides. Where none was reached, the top is a structure that springs held, without the springs' energy, which can lie above or below the true saddle. Where the way in has a top too, the values are for the one whose free energy at 500 K is estimated to be higher, and each rate takes whichever is higher by its own method and temperature. A second learned potential also annealed some of the best structures, and its structure is used where DFT found that clearly lower. A lower pose or path, or another reaction altogether, may exist.", "states": "All of these are r²SCAN+rVV10's, unless a key names another method. An atom's number is its place in the cell, and a bonded neighbour is any atom within about 1.3 times the sum of the covalent radii, which at a saddle can be a mere contact. Energies count from the surface before the step, with any arriving gas far away. A slab's gap and edges are those of the whole thin slab at its k-points, surface states and underside included, so they aren't the material's own. The dipole is the whole cell's, and is positive where its positive end is on top. The room above a site is the mean distance to the inhibitors' nearest heavy atom from points 1.5, 3 and 4.5 Å above it, each counted up to 6 Å. Positions are those of the precursor and the atoms that hold it, with the vacuum along +z.", "rates": "Rates are by transition-state theory, from each named method's energies on r²SCAN+rVV10's structures, with a value for each temperature. The spread is the range of the methods' logarithms. rev-vdW-DF2 and optB88-vdW are close kin, so their agreement shows little. Gases are ideal, with their translation, rigid rotation, symmetry number and spin. Estimated vibrations come from a rule of ours, which turns a gas's rigid motions into soft vibrations and is fitted to calculated ones, so their prefactors are only typical ones. On 919 calculated states, most of them outside that fit, it misses the free energy's thermal part by 12% on average (about 13-fold in a rate at 280 °C), and by far more with bulky ligands, so it's shifted to match a like calculated state where there is one. For a bulky precursor that is bonded or reacting on an insulator's layer, that shift instead comes from fits of ours to how tightly its structure is held, made on about 4,000 calculated states. With each face left out in turn, they miss those states' thermal part by 5% on average (about threefold in a rate at 250 °C). They're less sure in the most crowded states, and at a top that is no saddle. Every site is taken to cover 0.2 nm², to match the calculated one, to ignore its neighbours and to trap each molecule that strikes it while it's empty. Desorption follows from that by detailed balance. “At once” marks a constant over kT/h, about 10¹³ s⁻¹, where this theory fails and no spread is given. A reaction's rate is how fast an unreacted site is converted for good, if that were its only reaction. A product can fall back until its by-product leaves, or until a further step uses it up, which is assumed to take a second. Only the time that a site spends unreacted is counted, so a rate can exceed that step's. The rate includes the wait for a molecule, so it can't exceed the collisions, and methods that all reach that limit may still differ on the barrier. Tunnelling, other conformers and a weakly bound molecule's free gliding are left out, so the spread isn't the whole error. These are single steps on an ideal face, and not rates of growth."}, "known_errors": ["A second check judged r²SCAN+rVV10's mean errors by pass marks that we fixed beforehand. Its measurements are mostly of small molecules, and its desorptions mostly of weakly bound ones, near 200 K. The 55 free-energy barriers to desorption from metals were 22% off, mostly too high, which passes, but is no better than guessing one value for all (rev-vdW-DF2 was 30% off, mostly too low, and misses). Without Au and Ag r²SCAN+rVV10's error is 32%, which would miss. The 31 on bare oxides and graphite were 18% off, which passes (rev-vdW-DF2 was 29% off, and misses). The 20 prefactors of desorption were 1.5 decades off, mostly too high, which only just passes, but is no better than guessing one value for all. The 16 free-energy barriers to a first reaction on metals were 26% off, mostly too low, which misses (rev-vdW-DF2 was 26% off, mostly too low, and misses). The 14 free-energy barriers to a layer's decomposition on metals were 51% off, mostly too high, which misses, and is no better than guessing one value for all (rev-vdW-DF2 was 50% off, and misses). The worst was four times too high, in a perfect layer that left its fragments no free site, and 3 more layers gave no value. The 10 chances that a precursor reacts at a collision were 4.2 decades off, too high in 8, which misses, and is no better than guessing one value for all (rev-vdW-DF2 was 4.0 decades off, too high in 8, and misses). About half of those references are our estimates from the dose that saturates a face, whereas the calculation is for its best site. The 12 chances that H₂ or CH₄ reacts at a collision with a metal were 1.6 decades off, too high in 12, which passes (rev-vdW-DF2 was 1.0 decades off, too high in 10, and passes). The 43 full layers' densities were 27% off, which misses. On metals the outcome was right for 42 of 43 molecules that react on heating, and 18 of 27 that leave whole, which misses. Another 5 of its slowest cases hadn't ended. No rate was checked for a precursor of Mo, Ru or Hf, on a native oxide, or for any precursor on a layer.", "The layer is one packing in a small periodic cell, on an ideal slab, and a missing molecule repeats in every cell. A real layer has a range of gaps, and boundaries and dirt, and can spread aside to make room. A co-reactant can also change it, as by hydrolysing a silane's remaining ligands. So these numbers don't say whether a real film grows. No barrier in a layer has been checked against a measurement.", "Forty cases on layers were searched again, from another seed and with twice the effort. In r²SCAN+rVV10, 76 bound states moved by 0.06 eV on average (5% of the binding), and three were lower by 0.2 to 0.9 eV. 126 reactions' tops moved by 0.15 eV (13% of their mean distance from the gas's level): 12 were lower by 0.2 to 1.3 eV, and 14 higher by 0.2 to 1.0. Both searches share their potentials and their rules for sites, and can miss the same path.", "Outside the rates, energies are electronic ones, extrapolated to no smearing, with no zero-point, thermal or entropy terms and no spin–orbit coupling. They hold for this slab and coverage, and the slab's size wasn't varied for this case.", "These are calculated steps on ideal slabs, and no forecast of whether or where a film grows, even where the methods agree. A rule that we built on such steps called 22 of 50 published cases of selective deposition rightly (44%), where always saying “no selectivity” gets 25.", "The SiO₂ slab isn't in its lowest form. The values here count from the slab as it was prepared, unless they say otherwise."], "doubts": ["This is one patch of 1.5 nm² of one glass, whose sites differ from each other and from other patches'. It has strained small rings, and hollows about 5 Å deep."], "run_times": ["annealing of the layer with the learned potential PET-MAD and D3(BJ) (116 atoms): 482 s on 16 vCPUs (Intel Xeon).", "search for the precursor's poses on the layer with the learned potential PET-MAD and D3(BJ) (149 atoms): 1,077 s on 16 vCPUs (AMD EPYC).", "search for the precursor's reaction in the layer with the learned potential PET-MAD and D3(BJ) (149 atoms): 3,714 s on 16 vCPUs (AMD EPYC).", "r²SCAN+rVV10 relaxation of a molecule in the DFT code, with the learned potential PET-MAD choosing the steps, 2 runs (33 atoms): 48 to 336 s each on 16 vCPUs (AMD EPYC).", "r²SCAN+rVV10 single point of a molecule in the DFT code, with a search for lower electronic states (33 atoms): 36 s on 16 vCPUs (AMD EPYC).", "r²SCAN+rVV10 relaxation, with the learned potential PET-MAD choosing the steps, 9 runs (116 to 149 atoms): 20 to 174 s each on 16 vCPUs (AMD EPYC, Intel Xeon).", "anneals by molecular dynamics, and relaxations with a learned potential, and not DFT, 2 runs (149 atoms): 64 to 72 s each on one shared H100.", "r²SCAN+rVV10 single point, with a search for lower electronic states, 5 runs (116 to 149 atoms): 53 to 442 s each on 16 vCPUs (AMD EPYC, Intel Xeon).", "r²SCAN+rVV10 search for a saddle in the DFT code, with the learned potential PET-MAD choosing the steps (149 atoms): 144 s on 16 vCPUs (AMD EPYC).", "r²SCAN+rVV10 relaxation of a molecule in the DFT code, with the learned potential PET-MAD choosing the steps (17 atoms): 26 s on 8 vCPUs (AMD EPYC).", "r²SCAN+rVV10 single point of a molecule in the DFT code, with a search for lower electronic states (17 atoms): 52 s on 8 vCPUs (AMD EPYC).", "rev-vdW-DF2 single point, with a search for lower electronic states (116 atoms): 62 s on 16 vCPUs (Intel Xeon).", "optB88-vdW single point, with a search for lower electronic states (116 atoms): 41 s on 16 vCPUs (AMD EPYC).", "HSE06-D3(BJ) single point, with a search for lower electronic states (116 atoms): 191 s on 16 vCPUs (AMD EPYC).", "ωB97M-V single point, with a search for lower electronic states (116 atoms): 663 s on 16 vCPUs (Intel Xeon).", "rev-vdW-DF2 single point of a molecule in the DFT code, with a search for lower electronic states (33 atoms): 32 s on 16 vCPUs (AMD EPYC).", "optB88-vdW single point of a molecule in the DFT code, with a search for lower electronic states (33 atoms): 22 s on 16 vCPUs (AMD EPYC).", "HSE06-D3(BJ) single point of a molecule in the DFT code, with a search for lower electronic states (33 atoms): 10 s on one H200.", "ωB97M-V single point of a molecule in the DFT code, with a search for lower electronic states (33 atoms): 20 s on one H200.", "rev-vdW-DF2 single point of a molecule in the DFT code, with a search for lower electronic states (17 atoms): 24 s on 8 vCPUs (AMD EPYC).", "optB88-vdW single point of a molecule in the DFT code, with a search for lower electronic states (17 atoms): 18 s on 8 vCPUs (AMD EPYC).", "HSE06-D3(BJ) single point of a molecule in the DFT code, with a search for lower electronic states (17 atoms): 34 s on 8 vCPUs (AMD EPYC).", "ωB97M-V single point of a molecule in the DFT code, with a search for lower electronic states (17 atoms): 67 s on 8 vCPUs (AMD EPYC).", "rev-vdW-DF2 single points on 4 structures in the DFT code, with a search for lower electronic states (149 atoms): 243 s on 16 vCPUs (AMD EPYC).", "optB88-vdW single points on 4 structures in the DFT code, with a search for lower electronic states (149 atoms): 600 s on 16 vCPUs (Intel Xeon).", "HSE06-D3(BJ) single points on 4 structures in the DFT code, with a search for lower electronic states (149 atoms): 2,230 s on 16 vCPUs (Intel Xeon).", "a run of the DFT code that needed more memory (149 atoms): 3,286 s on 16 vCPUs (Intel Xeon).", "ωB97M-V single points on 4 structures in the DFT code, with a search for lower electronic states (149 atoms): 1,738 s on 32 vCPUs (AMD EPYC)."]}